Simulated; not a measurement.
{"formula": "ZnIn8", "space_group": "I4/mmm", "property": "relaxed structure and formation energy", "method": {"name": "r²SCAN", "program": "dft", "known_error": "On alloys and other crystals with few anions or none in our tests, it missed measured formation enthalpies by 0.05 eV per atom and volumes by 1.5% on average. Its competing phases and elements may have used any of our builds. Put on one zero, their energies agreed within 0.13 meV per atom in nine of ten, but about one magnetic run in fifty ended in another state."}, "notes": ["The hull is built from a list of measured and predicted phases of these elements, in the same method. Most of those were relaxed by a learned potential and then loosely by DFT, which in a few left the potential's cell as it was.", "The states at the Fermi level are averaged over about 0.1 eV.", "A label such as In1 counts that element's sites, in the structure's order.", "The formation energy is relative to hcp Zn and tetragonal In."], "values": {"formation_energy_eV_per_atom": 0.061, "energy_above_hull_meV_per_atom": 78, "cohesive_energy_eV_per_atom": 2.23, "band_gap_eV": 0.0, "states_at_fermi_level_per_eV_per_atom": 0.47, "unenhanced_sommerfeld_coefficient_mJ_per_K2_per_mol_of_atoms": 1.1, "density_g_per_cm3": 7.1, "volume_Å3_per_atom": 25.56, "magnetic_order": "none", "dimensions_of_bonding": 3, "is_polar": false, "nearest_neighbours_Å": {"Zn–In": 3.04, "In–In": 3.24}, "neighbours": {"Zn": "8 In at 3.04 Å and 2 Zn at 3.27 Å", "In1": "2 Zn at 3.04 Å and 10 In at 3.24 to 3.64 Å", "In2": "10 In (4 at 3.24, 4 at 3.25 and 2 at 3.27 Å)"}, "lowest_mixture_of_other_formulas": [{"formula": "In", "space_group": "Cmce", "share_of_atoms": 0.889, "formation_energy_eV_per_atom": -0.019, "lies_below_the_elements_reference": true, "structure_is_by_analogy": true}, {"formula": "Zn", "share_of_atoms": 0.111}], "energy_above_that_mixture_meV_per_atom": 78}, "structure": {"cell": {"a": 11.864, "c": 3.268}, "sites": [["Zn", "2a", 0, 0, 0], ["In", "8h", 0.347, 0.347, 0], ["In", "8i", 0.3327, 0, 0]], "relaxed_in": "r²SCAN", "before_relaxation": {"source": "a calculated one from the Alexandria database", "space_group": "I4/mmm", "cell": {"a": 11.415, "c": 3.634}, "sites": [["Zn", "2a", 0, 0, 0], ["In", "8h", 0.3425, 0.3425, 0], ["In", "8i", 0.3325, 0, 0]]}}, "notes_on_the_results": {"notes": ["DFT reaches this structure both by itself and after a learned potential has taken the relaxation's first steps. No distortion of lower symmetry was looked for, except any that an order of spins or orbitals brings, so the crystal may be unstable against one.", "No moments survive from a start with parallel spins."]}, "run_times": {"relaxation_and_ground_state": ["The learned potential PET-MAD, first guess at the structure, which DFT may not use (9 atoms): 14 s on 4 vCPUs (Intel Xeon).", "r²SCAN single point, 5 runs (9 atoms): from 10 s (135 k-points, light settings) to 22 s (375 k-points) on 4 vCPUs (Intel Xeon), summing to 84 s.", "r²SCAN relaxation, 4 runs (9 atoms): from 6 s (192 k-points, 7 steps) to 19 s (375 k-points, 9 steps) on 16 vCPUs, summing to 52 s.", "r²SCAN relaxation (9 atoms, 81 k-points, 4 steps): 15 s on 4 vCPUs (Intel Xeon).", "r²SCAN single point with band energies (9 atoms, 192 k-points, bands at 130 k-points): 8 s on 16 vCPUs (Intel Xeon).", "Together these used 24 vCPU-minutes."]}}